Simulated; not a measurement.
{"formula": "Rb3BAs2", "space_group": "C2/c", "property": "band gap", "method": {"name": "HSE06, without phonons or spin–orbit coupling, but for the values that name the coupling", "program": "dft", "known_error": "In our tests on 150 semiconductors to which it gave 1 to 4 eV, HSE06 missed the measured gap by 0.3 eV on average, and was up to about 1 eV too narrow in ionic ones."}, "notes": ["HSE06's band edges were sought on its k-mesh, at points where the ground state's bands lie at or near their edges, and where its own levels pointed to a narrower gap. So a place that symmetry doesn't fix is usually taken from those bands, and is only rough.", "In our tests on 16 gaps under 4 eV, HSE06 with the coupling was 0.2 eV narrower than measured on average, and it can be 1 eV narrower in an ionic crystal.", "Coordinates of k are in the reciprocal axes of the conventional cell."], "structure": {"cell": {"a": 9.693, "b": 9.356, "c": 9.621, "beta": 111.25}, "sites": [["Rb", "4e", 0, 0.1502, 0.25], ["Rb", "8f", 0.2058, 0.447, 0.9833], ["B", "4e", 0, 0.7833, 0.25], ["As", "8f", 0.126, 0.2201, 0.6421]], "relaxed_in": "r²SCAN+rVV10", "starting_structure": "a calculated one from the Materials Project"}, "values": {"band_gap_eV": 2.12, "gap_type": "indirect", "valence_top_at": "zone-boundary point k = (0, 1, 0)", "conduction_bottom_at": "Γ", "least_direct_gap_eV": 2.39, "least_direct_gap_at": "near k = (0.58, 0, −0.46)", "band_gap_with_spin_orbit_eV": 2.06}, "ground_state": {"method": "r²SCAN+rVV10", "program": "dft", "energy_above_hull_meV_per_atom": 0, "band_gap_eV": 1.81, "magnetic_order": "none"}, "notes_on_the_results": {"notes": ["The gap with spin–orbit coupling is HSE06's, less the 0.06 eV that the coupling takes from the gap in r²SCAN on this structure."]}, "run_times": {"this_property": ["HSE06 single point with band energies (12 atoms, 30 k-points, bands at 7 k-points): 29 s on 16 vCPUs (AMD EPYC).", "r²SCAN single point, 2 runs (12 atoms): 12 s (30 k-points) and 21 s (96 k-points) on 4 vCPUs (AMD EPYC).", "r²SCAN single point with band energies (12 atoms, 30 k-points, bands at 72 k-points): 11 s on 16 vCPUs (AMD EPYC).", "r²SCAN single point with band energies, 2 runs (12 atoms, 30 k-points): 12 s (bands at 15 k-points) and 16 s (bands at 20 k-points) on 4 vCPUs (AMD EPYC).", "r²SCAN+SOC single point with band energies (12 atoms, 30 k-points, with a search for the band edges over many further k-points): 22 s on 16 vCPUs (AMD EPYC).", "Together these used 21 vCPU-minutes.", "Of these, the runs added for a study of the band edges with spin–orbit coupling (methods run: r²SCAN, r²SCAN+SOC) used 13 vCPU-minutes.", "A calculation may also rest on runs that weren't added for it."]}}